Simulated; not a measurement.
{"material": "amorphous SiO₂/largely crystalline HfO₂ with an oxide layer of 75% Ca and 25% Nb", "family": "dipole layers between amorphous silica and largely crystalline hafnia", "design": {"dopant": "Nb", "codopant": "Ca", "share": 75}, "added_cations_1e14_per_cm2": {"Ca": 5.44, "Nb": 1.81}, "method": "Learned potentials made this structure. NEP89 quenched the two films, and PET-MAD relaxed them, and then, with every mass set to 25 u, melted the middle of the stack at 5000 K, held it at 3200 K for 4.5 ps, cooled it to 1400 K in 9 ps and then to 100 K, and relaxed it. r²SCAN at 500 eV (PAW, Γ point, dipole correction) then relaxed it for up to 12 steps, towards 0.12 eV/Å. Atoms tagged 0 stayed where the potentials put them, and those tagged 2 moved as one body. The undoped stacks' and crystalline oxides' values were calculated beforehand in the DFT code, with the same PAW files. A threshold shift is the vacuum step of a blank, which is the same stack with a layer of HfO₂, less this stack's.", "check_against_measurements": "This method missed its check: for six elements, differences between mean shifts were 0.32 V off, where 0.25 was allowed and predicting no change gives 0.44. That supports a large change's direction, and not its size. The other quantities are unchecked. No measured shift was compared for Ca. No measured shift was compared for Nb.", "limits": "There is no silicon channel, gate metal or fixed charge, and the layer was put at the interface by hand. The potentials have no explicit long-range electrostatics. PET-MAD's energies favour large dipoles more than r²SCAN's do, so it probably exaggerates differences between layers. The slab's free faces can set its gap. The melt's height is fixed by an assumed volume for each oxide, which the added thickness mostly repeats.", "note": "This is one small glass. Its step scatters from glass to glass by 0.6 to 1.2 V, depending on the layer, so only the mean of many is a prediction. A state's shares are as the DFT code divides it among the atoms, and another division would give other shares.", "zero_of_the_shifts": "The blank only adds HfO₂ to HfO₂, which should shift nothing, yet its vacuum step lies 0.26 ± 0.05 V from that of the stack with no layer, for an unknown cause. So the zero of these shifts is unsure by about that much, and those from the blank were mostly more negative than the measured ones.", "threshold_shift_of_all_cells_V": {"mean": -0.777, "standard_error": 0.077, "cells": 128, "mean_from_the_stack_with_no_layer": -0.513}, "r2SCAN": {"vacuum_step_hafnia_less_silica_eV": -0.821, "slab_gap_eV": 2.999, "highest_filled_state_shares": {"O": 0.95, "Si": 0.0, "Hf": 0.05, "Ca": 0.0, "Nb": 0.0}, "lowest_empty_state_shares": {"O": 0.31, "Si": 0.01, "Hf": 0.06, "Ca": 0.01, "Nb": 0.6}, "threshold_shift_V": -0.53, "largest_force_left_eV_per_angstrom": 0.091, "dopants": {"Ca": {"effective_coordination_number": 4.51, "oxygen_bond_angstrom": 2.325, "share_of_its_oxygens_on_Si": 0.38, "share_of_its_oxygens_on_Hf": 0.62}, "Nb": {"effective_coordination_number": 4.52, "oxygen_bond_angstrom": 1.9, "share_of_its_oxygens_on_Si": 0.33, "share_of_its_oxygens_on_Hf": 0.56}}, "Si_O_Si_bridges": 42, "oxygens_on_one_Si": 12, "O_O_bonds": 0}, "structure_from_the_learned_potentials": {"cell_angstrom": [10.5, 10.5, 29.0], "elements": "O O O O Si O O Si O Si O Si O O O O O Si Si O O Si Si Si O Si O O O Si O O O Si Si O O O Si O Si O O Si O Si O O Si O O O O O Si O O O O O O Si O Si Si O O O Si O O Si O O Hf O O O O O Hf O Hf Hf O O O Hf Hf O Hf Hf O O Hf Hf O O O O O O O O O Hf O O Hf Hf O O O O O O O Hf O O O Hf Hf Hf O Hf Hf O O O Hf O O O Hf O O O Hf O Hf O Hf O Ca Ca O Ca O O O Nb Ca Ca Ca O O O O O O Nb O", "tags": "1110101011001110101010100111111101010000011100000000000110011100111100011122121222121121222221111111221212212122121121211121112222122112211121221111111111111111111", "positions_angstrom": [[1.576, 7.678, 12.549], [7.75, 8.037, 9.893], [10.13, 6.445, 11.384], [5.884, 2.443, 5.603], [9.969, 2.552, 10.543], [0.564, 1.267, 5.518], [7.312, 1.843, 13.255], [8.22, 1.629, 8.403], [10.426, 4.126, 10.444], [4.132, 5.046, 10.578], [4.979, 0.571, 7.369], [3.121, 4.092, 7.786], [9.301, 5.877, 14.421], [0.506, 8.597, 10.186], [0.747, 10.201, 14.1], [8.508, 2.124, 5.364], [9.642, 8.758, 12.538], [9.2, 8.319, 5.981], [1.461, 7.851, 9.073], [8.0, 7.351, 5.375], [5.617, 1.08, 9.856], [5.835, 0.018, 8.622], [9.456, 6.869, 15.744], [1.862, 1.843, 8.881], [3.276, 1.653, 5.735], [4.403, 7.691, 9.18], [8.556, 2.154, 9.892], [3.288, 4.887, 9.193], [8.902, 5.819, 9.079], [0.267, 7.962, 11.677], [8.337, 4.246, 12.85], [1.001, 6.276, 9.162], [7.012, 6.582, 7.652], [10.219, 5.664, 9.928], [3.934, 6.487, 6.273], [2.935, 8.099, 9.72], [9.583, 1.3, 7.6], [5.411, 6.386, 5.579], [4.66, 1.943, 6.553], [0.157, 7.94, 5.331], [6.974, 6.236, 6.05], [9.832, 2.307, 12.145], [3.145, 1.896, 9.826], [8.665, 2.692, 13.218], [1.915, 0.639, 7.789], [9.534, 1.0, 5.997], [1.792, 3.168, 7.918], [2.84, 7.321, 5.414], [8.152, 7.243, 8.612], [7.395, 0.229, 8.215], [2.162, 9.77, 5.528], [4.149, 7.168, 7.715], [7.429, 4.682, 5.732], [3.195, 5.057, 6.498], [1.643, 8.293, 5.911], [4.916, 3.612, 10.765], [5.009, 6.504, 10.184], [9.048, 9.944, 5.73], [7.467, 2.858, 7.645], [10.482, 6.083, 16.715], [6.993, 6.586, 13.345], [7.781, 5.36, 13.957], [4.41, 3.12, 7.642], [1.981, 0.748, 6.144], [4.518, 1.97, 10.727], [0.62, 1.672, 9.896], [5.341, 9.033, 9.136], [3.329, 5.442, 11.914], [7.337, 3.072, 6.037], [9.196, 7.953, 7.584], [1.437, 8.235, 7.508], [9.827, 9.452, 14.012], [5.356, 5.786, 17.812], [9.003, 2.893, 17.917], [2.251, 0.564, 23.241], [0.499, 6.962, 23.665], [7.349, 3.23, 19.975], [2.255, 9.811, 21.656], [7.54, 5.791, 19.297], [5.752, 9.818, 21.653], [9.25, 0.565, 23.239], [5.752, 7.291, 21.854], [1.588, 9.523, 15.908], [5.751, 0.568, 23.237], [7.362, 8.472, 20.005], [0.565, 8.636, 20.071], [5.751, 2.041, 21.847], [3.989, 1.584, 16.936], [7.503, 8.405, 22.137], [7.502, 4.522, 23.61], [5.751, 5.817, 23.242], [0.503, 3.15, 22.139], [4.003, 4.522, 23.613], [0.839, 3.264, 16.793], [7.406, 7.39, 18.162], [7.247, 1.935, 18.355], [1.771, 5.317, 14.414], [9.063, 8.452, 18.036], [2.135, 9.152, 17.823], [0.113, 0.474, 16.618], [0.502, 4.52, 23.61], [9.252, 7.286, 21.844], [5.413, 0.745, 18.163], [7.505, 6.965, 23.664], [5.755, 8.487, 17.859], [7.502, 3.154, 22.136], [2.252, 7.283, 21.851], [7.886, 1.202, 16.487], [4.0, 8.403, 22.141], [9.339, 9.67, 19.556], [7.502, 9.772, 23.612], [0.5, 9.77, 23.607], [5.503, 2.155, 15.546], [2.252, 2.033, 21.849], [2.697, 8.091, 15.163], [3.951, 8.922, 19.932], [4.0, 6.963, 23.669], [5.895, 4.587, 19.489], [9.253, 2.036, 21.849], [0.2, 0.56, 19.318], [2.735, 1.524, 18.586], [1.913, 10.14, 19.536], [4.001, 3.154, 22.138], [1.674, 4.981, 16.342], [4.104, 3.608, 19.994], [3.129, 6.762, 13.546], [2.251, 5.814, 23.242], [5.751, 4.569, 21.655], [4.001, 1.713, 23.665], [4.003, 9.772, 23.614], [2.345, 3.519, 19.094], [7.501, 1.715, 23.662], [9.249, 9.814, 21.654], [3.022, 0.425, 15.69], [5.776, 9.73, 19.486], [9.253, 4.563, 21.653], [0.502, 1.712, 23.668], [4.562, 8.051, 13.04], [5.275, 4.479, 16.188], [9.47, 2.669, 14.637], [9.251, 5.816, 23.236], [4.359, 5.899, 15.135], [0.503, 8.4, 22.136], [2.254, 4.562, 21.658], [0.294, 4.841, 12.898], [3.618, 7.411, 18.146], [5.865, 3.325, 17.872], [3.672, 10.196, 13.444], [10.128, 8.285, 15.222], [6.98, 4.579, 15.12], [0.663, 3.362, 19.999], [9.877, 2.083, 16.445], [6.457, 7.809, 11.601], [9.417, 4.586, 19.416], [5.844, 7.743, 14.991], [7.617, 0.401, 19.51], [5.702, 10.027, 14.746], [8.454, 10.2, 14.371], [3.425, 3.546, 16.665], [2.322, 5.392, 18.217], [4.289, 1.293, 12.14], [6.858, 0.896, 14.876], [7.892, 7.03, 16.187]]}, "structure_after_r2SCAN": {"cell_angstrom": [10.5, 10.5, 29.0], "elements": "O O O O Si O O Si O Si O Si O O O O O Si Si O O Si Si Si O Si O O O Si O O O Si Si O O O Si O Si O O Si O Si O O Si O O O O O Si O O O O O O Si O Si Si O O O Si O O Si O O Hf O O O O O Hf O Hf Hf O O O Hf Hf O Hf Hf O O Hf Hf O O O O O O O O O Hf O O Hf Hf O O O O O O O Hf O O O Hf Hf Hf O Hf Hf O O O Hf O O O Hf O O O Hf O Hf O Hf O Ca Ca O Ca O O O Nb Ca Ca Ca O O O O O O Nb O", "tags": "1110101011001110101010100111111101010000011100000000000110011100111100011122121222121121222221111111221212212122121121211121112222122112211121221111111111111111111", "positions_angstrom": [[1.638, 7.665, 12.507], [7.761, 8.073, 9.868], [10.169, 6.472, 11.359], [5.884, 2.443, 5.603], [9.988, 2.58, 10.509], [0.564, 1.267, 5.518], [7.385, 2.014, 13.218], [8.22, 1.629, 8.403], [10.468, 4.141, 10.375], [4.17, 5.066, 10.546], [4.979, 0.571, 7.369], [3.121, 4.092, 7.786], [9.484, 6.021, 14.325], [0.544, 8.622, 10.16], [0.944, 10.323, 13.994], [8.508, 2.124, 5.364], [9.756, 8.847, 12.502], [9.2, 8.319, 5.981], [1.487, 7.854, 9.065], [8.0, 7.351, 5.375], [5.62, 1.085, 9.846], [5.835, 0.018, 8.622], [9.658, 7.006, 15.648], [1.862, 1.843, 8.881], [3.276, 1.653, 5.735], [4.423, 7.69, 9.173], [8.565, 2.171, 9.884], [3.29, 4.902, 9.184], [8.898, 5.829, 9.085], [0.328, 7.982, 11.651], [8.457, 4.401, 12.763], [1.012, 6.287, 9.135], [7.012, 6.582, 7.652], [10.233, 5.686, 9.908], [3.934, 6.487, 6.273], [2.959, 8.089, 9.719], [9.583, 1.3, 7.6], [5.411, 6.386, 5.579], [4.66, 1.943, 6.553], [0.157, 7.94, 5.331], [6.974, 6.236, 6.05], [9.89, 2.377, 12.112], [3.147, 1.912, 9.825], [8.746, 2.848, 13.169], [1.915, 0.639, 7.789], [9.534, 1.0, 5.997], [1.792, 3.168, 7.918], [2.84, 7.321, 5.414], [8.152, 7.243, 8.612], [7.395, 0.229, 8.215], [2.162, 9.77, 5.528], [4.149, 7.168, 7.715], [7.429, 4.682, 5.732], [3.195, 5.057, 6.498], [1.643, 8.293, 5.911], [4.959, 3.637, 10.701], [5.053, 6.508, 10.155], [9.048, 9.944, 5.73], [7.467, 2.858, 7.645], [10.685, 6.231, 16.621], [7.146, 6.756, 13.309], [7.952, 5.523, 13.887], [4.41, 3.12, 7.642], [1.981, 0.748, 6.144], [4.541, 2.01, 10.696], [0.623, 1.661, 9.888], [5.349, 9.037, 9.13], [3.391, 5.472, 11.891], [7.337, 3.072, 6.037], [9.196, 7.953, 7.584], [1.437, 8.235, 7.508], [10.006, 9.602, 13.935], [5.533, 5.968, 17.72], [9.202, 3.041, 17.823], [2.5, 0.822, 23.161], [0.747, 7.22, 23.585], [7.582, 3.449, 19.885], [2.503, 10.068, 21.576], [7.781, 5.998, 19.175], [6.001, 10.076, 21.573], [9.499, 0.823, 23.159], [6.0, 7.549, 21.774], [1.734, 9.66, 15.871], [6.0, 0.825, 23.157], [7.607, 8.682, 19.922], [0.805, 8.88, 19.991], [6.0, 2.299, 21.767], [4.16, 1.726, 16.849], [7.751, 8.662, 22.057], [7.751, 4.78, 23.53], [6.0, 6.075, 23.162], [0.752, 3.408, 22.059], [4.251, 4.779, 23.533], [1.014, 3.388, 16.63], [7.669, 7.622, 18.083], [7.433, 2.128, 18.274], [1.928, 5.384, 14.346], [9.31, 8.694, 17.945], [2.362, 9.346, 17.756], [0.251, 0.595, 16.51], [0.75, 4.778, 23.53], [9.501, 7.544, 21.764], [5.608, 0.937, 18.093], [7.753, 7.222, 23.584], [5.994, 8.679, 17.777], [7.751, 3.412, 22.056], [2.5, 7.541, 21.77], [8.051, 1.335, 16.429], [4.249, 8.66, 22.06], [9.585, 9.91, 19.472], [7.75, 10.03, 23.532], [0.749, 10.028, 23.527], [5.679, 2.287, 15.495], [2.5, 2.291, 21.769], [2.79, 8.185, 15.111], [4.184, 9.132, 19.856], [4.248, 7.221, 23.589], [6.138, 4.806, 19.404], [9.501, 2.294, 21.769], [0.447, 0.782, 19.2], [2.962, 1.726, 18.536], [2.158, 10.363, 19.461], [4.25, 3.411, 22.058], [1.883, 5.104, 16.275], [4.36, 3.825, 19.934], [3.247, 6.847, 13.512], [2.5, 6.071, 23.162], [6.0, 4.827, 21.575], [4.249, 1.971, 23.585], [4.251, 10.029, 23.534], [2.595, 3.725, 19.067], [7.749, 1.972, 23.582], [9.498, 10.072, 21.574], [3.173, 0.553, 15.628], [6.012, 9.926, 19.399], [9.501, 4.821, 21.572], [0.75, 1.969, 23.588], [4.651, 8.161, 12.993], [5.456, 4.634, 16.132], [9.576, 2.855, 14.569], [9.5, 6.074, 23.156], [4.498, 6.027, 15.069], [0.751, 8.657, 22.056], [2.502, 4.82, 21.577], [0.487, 4.889, 12.833], [3.809, 7.59, 18.093], [6.076, 3.53, 17.801], [3.737, 10.29, 13.417], [10.296, 8.442, 15.145], [7.162, 4.749, 15.06], [0.895, 3.579, 19.924], [10.04, 2.224, 16.35], [6.479, 7.903, 11.571], [9.627, 4.742, 19.322], [5.993, 7.874, 14.965], [7.835, 0.612, 19.432], [5.854, 10.146, 14.69], [8.643, 10.384, 14.281], [3.612, 3.687, 16.594], [2.527, 5.556, 18.139], [4.34, 1.393, 12.135], [7.02, 1.009, 14.821], [8.107, 7.191, 16.116]]}, "run_times": ["melt and quench of 2 cells with the learned potential PET-MAD, 64 runs (163 atoms): 3,437 to 7,328 s each on 4 vCPUs (AMD EPYC).", "r²SCAN relaxation, 128 runs (163 atoms): 124 to 927 s each on 16 vCPUs (AMD EPYC, Intel Xeon).", "HSE06 single point, 4 runs (163 atoms): 582 to 1,084 s each on 16 vCPUs (AMD EPYC, Intel Xeon)."]}